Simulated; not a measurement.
{"formula": "Mg4Te3Se", "space_group": "P-4m2", "property": "Seebeck coefficient against doping and temperature", "of": {"carriers": "holes"}, "method": {"name": "Boltzmann equation at a constant relaxation time, on HSE06's bands with spin–orbit coupling, as our own script fitted them to its levels and r²SCAN's", "program": "The DFT code and BoltzTraP2 26.3.1", "known_error": "In our only tests with gaps over 1 eV in r²SCAN, on three oxides and TiCoSb, whose gaps reach 2.2 eV, it fell short of all 14 measured coefficients, typically by a third. Our checks add no k-points between the lines that a note describes, so a value can occasionally be off by several times what they show, above all where many bands cross near an edge, as in a supercell."}, "notes": ["Each mass is that of one parabolic band with as many holes and the same conductivity or Seebeck coefficient.", "The values without an axis are for grains of all orientations side by side.", "While one sign of carrier conducts, the coefficient depends on how the relaxation time changes with energy, and not on its length. The second set of values has scattering in proportion to the density of states, which in doped crystals missed measurements by more, nearly always falling short, and sometimes had the wrong sign.", "Doping only moves the Fermi level in the static crystal's bands, which is crude at 10²¹ per cm³. Phonon drag and polarons are left out, and whether the crystal can be so doped or so heated isn't calculated.", "The remaining notes are on the crystal's structure and ground state.", "The gap in r²SCAN+rVV10 is typically 20 to 30% too narrow, by our tests.", "With spin–orbit coupling a gap in r²SCAN+rVV10 is usually too narrow, so it needn't be nearer the real one than the gap without."], "caution": "Some of these results are doubtful; see the notes after them.", "structure": {"cell": {"a": 4.476, "c": 12.533}, "sites": [["Mg", "2g", 0, 0.5, 0.1314], ["Mg", "2g", 0, 0.5, 0.6074], ["Te", "1a", 0, 0, 0], ["Te", "2f", 0.5, 0.5, 0.2623], ["Se", "1d", 0, 0, 0.5]], "relaxed_in": "r²SCAN+rVV10", "starting_structure": "a calculated one from the Materials Project"}, "values": {"net_doping_per_cm3": [1e+18, 1e+19, 1e+20, 1e+21], "seebeck_coefficient_microvolt_per_K": {"300 K": [487, 298, 152, 59], "600 K": [634, 437, 254, 109], "900 K": [707, 510, 317, 148]}, "seebeck_coefficient_with_scattering_by_density_of_states_microvolt_per_K": {"300 K": [380, 190, 59, 42], "600 K": [519, 324, 153, 62], "900 K": [604, 407, 222, 86]}, "seebeck_coefficient_by_axis_microvolt_per_K": {"a": {"300 K": [486, 298, 158, 59], "600 K": [640, 444, 260, 108], "900 K": [712, 514, 321, 148]}, "c": {"300 K": [488, 295, 126, 54], "600 K": [596, 399, 212, 112], "900 K": [677, 479, 289, 149]}}, "conductivity_over_relaxation_time_1e18_per_ohm_m_s": {"300 K": [0.029, 0.28, 2.3, 19], "600 K": [0.022, 0.22, 2.1, 18], "900 K": [0.02, 0.2, 1.9, 18]}, "conductivity_over_relaxation_time_by_axis_1e18_per_ohm_m_s": {"a": {"300 K": [0.036, 0.35, 2.8, 26], "600 K": [0.028, 0.28, 2.7, 25], "900 K": [0.026, 0.26, 2.5, 24]}, "c": {"300 K": [0.016, 0.15, 1.3, 4.6], "600 K": [0.0099, 0.098, 0.87, 5.3], "900 K": [0.0075, 0.074, 0.7, 5.5]}}, "fermi_level_below_the_valence_band_top_eV": {"300 K": [-0.08, -0.01, 0.07, 0.23], "600 K": [-0.23, -0.11, 0.02, 0.21], "900 K": [-0.41, -0.24, -0.05, 0.19]}, "conductivity_mass_in_electron_masses": {"300 K": [0.96, 1.0, 1.2, 1.5], "600 K": [1.3, 1.3, 1.4, 1.5], "900 K": [1.4, 1.4, 1.5, 1.6]}, "seebeck_mass_in_electron_masses": {"300 K": [0.95, 1.0, 1.3, 2.0], "600 K": [1.5, 1.5, 1.6, 2.0], "900 K": [1.7, 1.8, 1.8, 2.0]}, "highest_power_factor_over_relaxation_time_1e10_W_per_m_K2_s": {"300 K": 6.7, "600 K": 22, "900 K": 39}, "doping_at_that_power_factor_per_cm3": {"300 K": 6e+20, "600 K": 9e+20, "900 K": 1e+21}, "seebeck_coefficient_at_that_power_factor_microvolt_per_K": {"300 K": 79, "600 K": 113, "900 K": 148}, "with_a_coefficient_of_at_least_100_microvolt_per_K": {"highest_power_factor_over_relaxation_time_1e10_W_per_m_K2_s": {"300 K": 6.6}, "doping_at_that_power_factor_per_cm3": {"300 K": 3e+20}, "seebeck_coefficient_at_that_power_factor_microvolt_per_K": {"300 K": 100}}, "gap_of_these_bands_eV": 2.79}, "ground_state": {"method": "r²SCAN+rVV10", "program": "dft", "energy_above_hull_meV_per_atom": 19, "magnetic_order": "none"}, "notes_on_the_results": {"notes": ["The bands are r²SCAN's, corrected by a fit to HSE06's own levels at 40 k-points. Near the edges the fit misses a point that is left out of it by about 1 meV, on average.", "The bands have a gap of 2.79 eV, against a gap of 2.58 eV in r²SCAN with spin–orbit coupling.", "The sums count the calculated bands' states within 1.2 eV of the band edges, with BoltzTraP2's limit on the Fermi function's argument (fd._FD_XMAX) set to 60. For the second set, our script finds the mean squared velocity at each energy in bins of 0.005 meV, on up to eight randomly shifted k-meshes.", "BoltzTraP2 interpolated the bands from 349 k-points that symmetry leaves distinct, and misses further points near the edges by about 1 meV. The crystal's lattice planes lie up to 12.5 Å apart, so each k-point near a band edge was put on a line of 16 across the zone, at right angles to those planes. As a check, the sums were repeated with lines of half as many, and with a Fourier series that is smoother from one line to the next, each time with other random shifts. That changes the given tables of Seebeck coefficients and conductivities by 1% or less, with a coefficient's size taken as at least 86 μV/K and at most 500.", "The highest power factor is sought among the dopings of 10¹⁷ to 10²¹ per cm³ that give the coefficient the carriers' own sign, and leave the Fermi level within 0.5 eV of the gap. At 900 K it is still rising at one of those limits. At 300 K its coefficient is under 100 μV/K in size, so the carriers' own conduction of heat would leave a poor thermoelectric."]}, "run_times": {"this_property": ["r²SCAN single point, 2 runs (8 atoms): 9 s (144 k-points) and 26 s (36 k-points) on 4 vCPUs (AMD EPYC).", "r²SCAN single point with band energies, 2 runs (8 atoms, 36 k-points): 6 s (bands at 3 k-points) and 9 s (bands at 42 k-points) on 4 vCPUs (AMD EPYC).", "r²SCAN+SOC single point with band energies, 5 runs (8 atoms, 36 k-points): from 18 s (bands at 29 k-points) to 2.5 min (bands at 131 k-points) on 16 vCPUs, summing to 4.6 min.", "r²SCAN+SOC single point with band energies (8 atoms, 36 k-points, bands at 6 k-points): 18 s on 4 vCPUs (Intel Xeon 6975P-C).", "Gaussian-process model of a hybrid's correction to the bands, 3 runs: 1 to 2 s each on 4 vCPUs (Intel Xeon), summing to 4 s.", "HSE06+SOC single point with band energies, 2 runs (8 atoms, 16 k-points, light settings): 3.6 min (bands at 19 k-points) and 9.5 min (bands at 15 k-points) on 16 vCPUs (AMD EPYC).", "BoltzTraP2, band interpolation and Boltzmann transport, 3 runs (8 atoms, 16 bands): from 17 s to 24 s (both of those: 349 irreducible k-points) on 4 vCPUs (AMD EPYC), summing to 60 s.", "Together these used 4.9 vCPU-hours."]}}